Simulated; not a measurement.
{"formula": "KTlBr4", "space_group": "Pnna", "property": "phonon spectrum", "method": {"name": "harmonic phonons by finite displacements in r²SCAN+rVV10", "program": "The DFT code for the forces and phonopy 4.13 for the interpolation, with our own scripts for the force constants and sums", "known_error": "In our tests of r²SCAN on insulators without moments, the highest optical frequency at Γ, without any longitudinal shift, was typically 1.3% from the measured one (91 crystals) and the entropy at 298 K 1.2% (62), with nine in ten within about 6 and 4%, but one soft polar mode was 30% too low."}, "notes": ["The force constants are from frozen waves at 8 distinct wavevectors, on a superlattice that is at least 15 Å across.", "The LO–TO splitting is from Born charges and ε∞ found by perturbation theory with r²SCAN.", "The optical frequencies at Γ are without the shift of the longitudinal modes.", "The sums over the modes are given whether or not the crystal survives to each temperature, and leave out anharmonicity and thermal expansion.", "An instability between the calculated wavevectors could be missed, as could a weak one to a uniform strain.", "The Debye temperature is that of a Debye spectrum with the same mean frequency, and can lie far from the usual one, which rests on the sound waves.", "The dispersion's lines are in the reciprocal axes of the conventional cell, and run from Γ up to the wave that doubles the primitive cell. A point with * is interpolated, which is least sure for the lowest branches, and can make a real mode imaginary. At ζ = 0 the longitudinal modes have their shift for that direction.", "Wavevectors q are in the reciprocal axes of the conventional cell.", "The vibrations are calculated without spin–orbit coupling, which can shift them with such heavy atoms.", "The remaining notes are on the crystal's structure and ground state.", "The gap of a halide in r²SCAN+rVV10 is typically 25 to 35% too narrow, by our tests.", "With spin–orbit coupling a gap in r²SCAN+rVV10 is usually too narrow, so it needn't be nearer the real one than the gap without."], "values": {"has_imaginary_modes": false, "highest_frequency_cm-1": 210, "optical_frequencies_at_gamma_cm-1": [19, 23, 24, 28, 28, 28, 29, 29, 32, 33, 35, 36, 41, 41, 42, 42, 44, 45, 46, 47, 49, 51, 52, 53, 59, 59, 60, 60, 64, 64, 64, 66, 66, 67, 72, 72, 74, 75, 82, 85, 90, 97, 104, 107, 110, 112, 114, 117, 118, 118, 119, 119, 121, 174, 175, 176, 176, 176, 178, 184, 184, 187, 187, 193, 199, 201, 203, 204, 206], "highest_longitudinal_frequency_at_gamma_cm-1": 210, "frequencies_at_zone_boundary_cm-1": {"q = (0, 0, 1/2)": [12, 12, 18, 18, 22, 22, 26, 26, 31, 31, 33, 33, 35, 35, 38, 38, 39, 39, 46, 46, 47, 47, 48, 48, 49, 49, 53, 53, 60, 60, 64, 64, 68, 68, 68, 68, 71, 71, 73, 73, 74, 74, 80, 80, 105, 105, 112, 112, 114, 114, 118, 118, 118, 118, 120, 120, 175, 175, 176, 176, 177, 177, 184, 184, 190, 190, 201, 201, 202, 202, 204, 204], "q = (0, 1/2, 1/2)": [15, 15, 21, 21, 23, 23, 24, 24, 29, 29, 32, 32, 33, 33, 40, 40, 40, 40, 43, 43, 47, 47, 50, 50, 52, 52, 57, 57, 60, 60, 62, 62, 65, 65, 67, 67, 70, 70, 71, 71, 77, 77, 79, 79, 105, 105, 111, 111, 115, 115, 118, 118, 119, 119, 121, 121, 175, 175, 176, 176, 178, 178, 182, 182, 192, 192, 195, 195, 201, 201, 208, 208], "q = (1/2, 0, 0)": [16, 16, 24, 24, 26, 26, 28, 28, 30, 30, 36, 36, 37, 37, 38, 38, 40, 40, 43, 43, 45, 45, 47, 47, 50, 50, 58, 58, 62, 62, 63, 63, 63, 63, 67, 67, 72, 72, 75, 75, 79, 79, 83, 83, 103, 103, 105, 105, 112, 112, 113, 113, 118, 118, 128, 128, 175, 175, 175, 175, 182, 182, 183, 183, 192, 192, 193, 193, 203, 203, 209, 209], "q = (0, 1/2, 0)": [16, 16, 18, 18, 24, 24, 28, 28, 29, 29, 31, 31, 33, 33, 37, 37, 38, 38, 43, 43, 44, 44, 50, 50, 55, 55, 58, 58, 61, 61, 61, 61, 64, 64, 66, 66, 67, 67, 72, 72, 78, 78, 88, 88, 103, 103, 109, 109, 116, 116, 118, 118, 119, 119, 120, 120, 175, 175, 176, 176, 181, 181, 184, 184, 189, 189, 192, 192, 203, 203, 208, 208], "q = (1/2, 1/2, 1/2)": [20, 20, 22, 22, 26, 26, 28, 28, 30, 30, 31, 31, 36, 36, 39, 39, 41, 41, 41, 41, 45, 45, 45, 45, 55, 55, 56, 56, 59, 59, 61, 61, 68, 68, 70, 70, 71, 71, 74, 74, 81, 81, 83, 83, 104, 104, 106, 106, 112, 112, 113, 113, 120, 120, 122, 122, 174, 174, 176, 176, 181, 181, 185, 185, 188, 188, 196, 196, 202, 202, 208, 208], "q = (1/2, 1/2, 0)": [21, 21, 21, 21, 25, 25, 25, 25, 30, 30, 30, 30, 39, 39, 39, 39, 43, 43, 43, 43, 47, 47, 47, 47, 56, 56, 56, 56, 60, 60, 60, 60, 69, 69, 69, 69, 71, 71, 71, 71, 81, 81, 81, 81, 104, 104, 104, 104, 113, 113, 113, 113, 121, 121, 121, 121, 175, 175, 175, 175, 185, 185, 185, 185, 189, 189, 189, 189, 207, 207, 207, 207], "q = (1/2, 0, 1/2)": [21, 21, 23, 23, 25, 25, 27, 27, 30, 30, 35, 35, 36, 36, 39, 39, 39, 39, 41, 41, 43, 43, 45, 45, 50, 50, 57, 57, 62, 62, 63, 63, 65, 65, 67, 67, 72, 72, 76, 76, 81, 81, 85, 85, 104, 104, 105, 105, 111, 111, 114, 114, 119, 119, 125, 125, 175, 175, 175, 175, 184, 184, 186, 186, 187, 187, 192, 192, 203, 203, 208, 208]}, "dispersion_cm-1": {"(ζ, 0, 0)": {"ζ = 0": [0, 0, 0, 19, 23, 24, 28, 28, 28, 29, 31, 32, 33, 35, 36, 41, 41, 42, 43, 44, 45, 47, 47, 49, 51, 52, 53, 59, 59, 59, 60, 64, 64, 65, 66, 66, 67, 72, 72, 74, 75, 83, 85, 90, 97, 104, 107, 110, 112, 114, 117, 118, 118, 119, 121, 133, 174, 175, 176, 176, 176, 178, 184, 187, 187, 193, 195, 199, 201, 204, 206, 210], "ζ = 1/4*": [6, 14, 21, 22, 25, 26, 27, 29, 30, 31, 31, 32, 33, 34, 37, 41, 41, 41, 43, 44, 44, 45, 46, 46, 48, 54, 57, 58, 61, 61, 62, 63, 64, 64, 66, 69, 70, 71, 72, 72, 77, 83, 83, 87, 99, 104, 106, 108, 112, 113, 115, 116, 116, 120, 123, 132, 174, 174, 176, 176, 179, 180, 184, 186, 188, 192, 194, 198, 201, 204, 207, 210], "ζ = 1/2": [16, 16, 24, 24, 26, 26, 28, 28, 30, 30, 36, 36, 37, 37, 38, 38, 40, 40, 43, 43, 45, 45, 47, 47, 50, 50, 58, 58, 62, 62, 63, 63, 63, 63, 67, 67, 72, 72, 75, 75, 79, 79, 83, 83, 103, 103, 105, 105, 112, 112, 113, 113, 118, 118, 128, 128, 175, 175, 175, 175, 182, 182, 183, 183, 192, 192, 193, 193, 203, 203, 209, 209]}, "(0, ζ, 0)": {"ζ = 0": [0, 0, 0, 19, 23, 24, 28, 28, 29, 29, 29, 32, 33, 36, 41, 41, 41, 42, 42, 44, 45, 46, 47, 49, 52, 52, 53, 59, 59, 59, 60, 64, 64, 64, 66, 66, 67, 72, 72, 75, 75, 82, 85, 90, 102, 104, 107, 110, 114, 117, 118, 118, 119, 119, 120, 121, 174, 175, 176, 176, 178, 184, 184, 184, 187, 187, 193, 199, 201, 203, 206, 209], "ζ = 1/4*": [9, 10, 17, 20, 22, 23, 26, 26, 28, 30, 32, 32, 33, 36, 38, 39, 40, 41, 43, 43, 43, 45, 48, 51, 53, 54, 55, 56, 60, 61, 61, 63, 63, 64, 66, 67, 67, 70, 71, 74, 76, 81, 86, 89, 102, 104, 107, 109, 115, 118, 118, 118, 119, 119, 120, 121, 174, 175, 176, 176, 179, 183, 184, 184, 187, 188, 192, 197, 201, 205, 206, 208], "ζ = 1/2": [16, 16, 18, 18, 24, 24, 28, 28, 29, 29, 31, 31, 33, 33, 37, 37, 38, 38, 43, 43, 44, 44, 50, 50, 55, 55, 58, 58, 61, 61, 61, 61, 64, 64, 66, 66, 67, 67, 72, 72, 78, 78, 88, 88, 103, 103, 109, 109, 116, 116, 118, 118, 119, 119, 120, 120, 175, 175, 176, 176, 181, 181, 184, 184, 189, 189, 192, 192, 203, 203, 208, 208]}, "(0, 0, ζ)": {"ζ = 0": [0, 0, 0, 19, 23, 24, 28, 28, 28, 29, 29, 32, 33, 35, 36, 41, 42, 42, 44, 44, 45, 46, 47, 49, 51, 52, 53, 59, 59, 60, 62, 64, 64, 64, 66, 66, 67, 72, 72, 74, 75, 82, 85, 90, 97, 104, 107, 112, 113, 114, 117, 118, 119, 119, 121, 124, 174, 175, 176, 176, 177, 178, 184, 184, 187, 193, 199, 201, 202, 203, 204, 206], "ζ = 1/4*": [7, 8, 18, 18, 21, 21, 26, 27, 28, 31, 33, 33, 34, 34, 36, 39, 40, 41, 44, 46, 46, 46, 47, 49, 50, 52, 53, 57, 60, 60, 63, 65, 65, 65, 66, 68, 68, 70, 72, 74, 77, 80, 82, 83, 102, 106, 108, 113, 113, 114, 117, 118, 119, 119, 120, 122, 174, 175, 176, 176, 177, 180, 180, 185, 188, 192, 200, 201, 201, 203, 204, 205], "ζ = 1/2": [12, 12, 18, 18, 22, 22, 26, 26, 31, 31, 33, 33, 35, 35, 38, 38, 39, 39, 46, 46, 47, 47, 48, 48, 49, 49, 53, 53, 60, 60, 64, 64, 68, 68, 68, 68, 71, 71, 73, 73, 74, 74, 80, 80, 105, 105, 112, 112, 114, 114, 118, 118, 118, 118, 120, 120, 175, 175, 176, 176, 177, 177, 184, 184, 190, 190, 201, 201, 202, 202, 204, 204]}}, "density_of_states": {"bin_width_cm-1": 20, "percent_of_modes": [3, 19, 17, 17, 4, 13, 3, 0, 7, 10, 6]}, "mean_frequency_cm-1": 91, "mean_frequency_by_element_cm-1": {"K": 101, "Tl": 83, "Br": 90}, "debye_temperature_of_the_mean_frequency_K": 174, "widest_gap_cm-1": 40, "branch_groups": [{"branches": 44, "range_cm-1": [0, 90], "kinetic_energy_percent": {"Br": 75, "Tl": 19}}, {"branches": 12, "range_cm-1": [97, 133], "kinetic_energy_percent": {"K": 77, "Br": 22}}, {"branches": 16, "range_cm-1": [173, 210], "kinetic_energy_percent": {"Br": 78, "Tl": 22}}], "zero_point_energy_meV_per_atom": 16.8, "vibrational_free_energy_meV_per_atom": {"50 K": 14, "100 K": 3, "200 K": -33, "298 K": -81, "600 K": -273, "1000 K": -588}, "vibrational_entropy_J_per_K_mol_atoms": {"50 K": 13.8, "100 K": 26.5, "200 K": 42.2, "298 K": 51.8, "600 K": 69.0, "1000 K": 81.7}, "isochoric_heat_capacity_J_per_K_mol_atoms": {"50 K": 15.4, "100 K": 21.0, "200 K": 23.8, "298 K": 24.4, "600 K": 24.8, "1000 K": 24.9}, "isochoric_specific_heat_at_298_K_J_per_g_K": 0.26, "mean_on_site_force_constant_N_per_m": {"K": 25, "Tl": 147, "Br": 56}, "rms_displacement_along_one_axis_at_298_K_Å": {"K": 0.196, "Tl": 0.186, "Br": 0.216}, "rms_displacement_along_one_axis_at_0_K_Å": {"K": 0.071, "Tl": 0.045, "Br": 0.062}, "rms_displacement_by_axis_at_298_K_Å": {"K": {"a": 0.178, "b": 0.2, "c": 0.209}, "Tl": {"a": 0.17, "b": 0.197, "c": 0.19}, "Br": {"a": 0.206, "b": 0.223, "c": 0.218}}}, "structure": {"cell": {"a": 7.927, "b": 10.193, "c": 10.382}, "sites": [["K", "4d", 0.1779, 0.25, 0.25], ["Tl", "4c", 0.25, 0, 0.676], ["Br", "8e", 0.0088, 0.5462, 0.3232], ["Br", "8e", 0.1421, 0.6968, 0.959]], "relaxed_in": "r²SCAN+rVV10", "starting_structure": "a calculated one from the Materials Project"}, "ground_state": {"method": "r²SCAN+rVV10", "program": "dft", "energy_above_hull_meV_per_atom": 0, "magnetic_order": "none"}, "notes_on_the_results": {"notes": ["The zone's boundary is listed only where a wave doubles the cell. The softest mode there has 53% of its kinetic energy on Br and 42% on Tl."]}, "run_times": {"this_property": ["r²SCAN+rVV10 single point, 88 runs: from 13 s (24 atoms, 32 k-points) to 46 s (48 atoms, 16 k-points) on 16 vCPUs (AMD EPYC), summing to 42 min.", "r²SCAN DFPT permittivity and Born charges with their ground state (24 atoms, 24 k-points, further k-points of its own for the field's response): 34 s on 16 vCPUs (AMD EPYC).", "phonopy, phonon spectrum and thermal properties from given force constants (24 atoms): 5 s on 4 vCPUs (AMD EPYC).", "phonopy, phonon density of states from given force constants (24 atoms): 2 s on 4 vCPUs (AMD EPYC).", "phonopy, phonon dispersion from given force constants (24 atoms): 2 s on 4 vCPUs (AMD EPYC).", "Together these used 11 vCPU-hours."]}}